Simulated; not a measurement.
{"formula": "C14H20O3", "space_group": "P-1", "property": "effective masses", "method": {"name": "r²SCAN+rVV10 without spin–orbit coupling or phonons, as the bare bands' conductivity masses, averaged over each edge's carriers at 300 K", "program": "The DFT code and BoltzTraP2 26.3.1"}, "notes": ["A carrier's mass is the harmonic mean over directions.", "The distance to the next band is the least at one k-point, among the states within 0.1 eV of the edge.", "A density-of-states mass gives the effective density of states at 300 K, and can lie under the conductivity mass where a band isn't parabolic.", "Values are capped at 50 mₑ. A heavier mass is only rough, and the interpolation's noise can make it far too light.", "Coordinates of k are in the reciprocal axes of the conventional cell.", "The remaining notes are on the crystal's structure and ground state.", "In a crystal of molecules, the gap in r²SCAN+rVV10 was typically 35 to 45% narrower than by G₀W₀ in our tests."], "caution": "The crystal's structure or ground state is in some doubt; see the notes after the results.", "values": {"electron_mass_mₑ": 19, "electron_masses_by_direction_mₑ": {"at 3° from a": 7.3, "at 16° from b": "over 50", "at 4° from the normal to the ab plane": "over 50"}, "electron_density_of_states_mass_mₑ": 16, "effective_density_of_conduction_states_at_300_K_per_cm3": 1.6e+21, "conduction_bottom_at": "Γ", "distance_to_the_next_conduction_band_eV": 0.0, "hole_mass_mₑ": 8.4, "hole_masses_by_direction_mₑ": {"at 15° from [10−1]": 5.1, "at 19° from [101]": 8.7, "at 11° from b": 20}, "hole_density_of_states_mass_mₑ": 5.9, "effective_density_of_valence_states_at_300_K_per_cm3": 3.6e+20, "valence_top_at": "zone-boundary point k = (0, 0.5, −0.5)", "distance_to_the_next_valence_band_eV": 0.0}, "structure": {"cell": {"a": 7.052, "b": 10.132, "c": 9.792, "alpha": 108.56, "beta": 106.35, "gamma": 102.72}, "sites": [["C", "2i", -0.0136, 0.0499, 0.2687], ["C", "2i", 0.0943, 0.4514, 0.6992], ["C", "2i", 0.0975, 0.6623, 0.3191], ["C", "2i", 0.2201, 0.1333, 0.3658], ["C", "2i", 0.2299, 0.3746, 0.6238], ["C", "2i", 0.2422, 0.5607, 0.864], ["C", "2i", 0.2602, 0.7241, 0.921], ["C", "2i", 0.2739, 0.14, 0.5308], ["C", "2i", 0.2782, 0.2934, 0.383], ["C", "2i", 0.3494, 0.0572, 0.2889], ["C", "2i", 0.3817, 0.2897, 0.0104], ["C", "2i", 0.4529, 0.4696, 0.733], ["C", "2i", 0.4567, 0.5704, 0.8613], ["C", "2i", 0.4846, 0.8017, 0.0467], ["H", "2i", 0.0514, 0.9552, 0.8496], ["H", "2i", 0.0567, 0.0631, 0.7385], ["H", "2i", 0.1097, 0.8954, 0.6808], ["H", "2i", 0.0375, 0.5109, 0.6295], ["H", "2i", 0.1412, 0.7471, 0.9671], ["H", "2i", 0.1964, 0.7403, 0.4419], ["H", "2i", 0.2155, 0.52, 0.9507], ["H", "2i", 0.2173, 0.0298, 0.5292], ["H", "2i", 0.246, 0.7588, 0.8244], ["H", "2i", 0.222, 0.2992, 0.2699], ["H", "2i", 0.3104, 0.9423, 0.2763], ["H", "2i", 0.2759, 0.2336, 0.0531], ["H", "2i", 0.3165, 0.0556, 0.1721], ["H", "2i", 0.2827, 0.3088, 0.9157], ["H", "2i", 0.4449, 0.1875, 0.5962], ["H", "2i", 0.4498, 0.3483, 0.4362], ["H", "2i", 0.4123, 0.5406, 0.2956], ["H", "2i", 0.4813, 0.7974, 0.156], ["H", "2i", 0.5183, 0.1136, 0.3557], ["H", "2i", 0.4512, 0.082, 0.9317], ["O", "2i", 0.1724, 0.2259, 0.6114], ["O", "2i", 0.1811, 0.3746, 0.4727], ["O", "2i", 0.1498, 0.6724, 0.2143]], "relaxed_in": "r²SCAN+rVV10", "starting_structure": "a measured one from the Crystallography Open Database"}, "ground_state": {"method": "r²SCAN+rVV10", "program": "dft", "energy_above_hull_meV_per_atom": 174, "magnetic_order": "none"}, "notes_on_the_results": {"notes": ["The conduction band comes within 0.02 eV of its bottom at the zone-boundary point k = (0, 0.5, −0.5) too.", "Electrons, whose edge lies at Γ: 7.34 mₑ at 3° from a, 71 at 16° from b and 280 at 4° from the normal to the ab plane, with a harmonic mean of 19.5. Their band comes within 0.02 eV of that edge at the zone-boundary point k = (0, 0.5, −0.5), where the gap counts as direct. Their density-of-states mass, with all bands and valleys, is 15.9 mₑ. At the edge's own wavevector, the next band lies 0.04 eV higher. Among the states within 0.1 eV of the edge, that vertical distance falls to zero.", "The remaining notes are on the crystal's structure and ground state.", "The crystal's relaxation moved far from the starting structure.", "Its volume ends 13% smaller and its cell's a ends 8% shorter than in the measured structure from which it began. The calculation leaves out thermal and zero-point expansion."], "on_the_method": {"known_error": "We have no test on crystals of molecules or on bands as narrow as its electrons' and holes', whose masses depend strongly on the functional, and whose real carriers often hop as small polarons."}}, "run_times": {"this_property": ["r²SCAN+rVV10 single point with band energies, 6 runs (74 atoms, 24 k-points): from 7 s (bands at 7 k-points) to 2.3 min (bands at 320 k-points) on 16 vCPUs, summing to 6.1 min.", "BoltzTraP2, band interpolation and Boltzmann transport (74 atoms, 6 bands, 281 irreducible k-points): 4 s on 4 vCPUs (Intel Xeon).", "Together these used 98 vCPU-minutes."]}}